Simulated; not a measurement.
{"formula": "ZnMn3O7·3H2O", "space_group": "R-3", "property": "relaxed structure and formation energy", "method": {"name": "r²SCAN+U+rVV10 (U = 1.7 eV on Mn)", "program": "dft", "known_error": "On oxides and halides with a U in our tests, it missed measured formation enthalpies by 0.03 eV per atom and volumes by 2% on average. Its competing phases and elements may have used one too. Put on one zero, their energies agreed within 0.13 meV per atom in nine of ten, but about one magnetic run in fifty ended in another state."}, "notes": ["The hull is built from a list of measured and predicted phases of these elements, in the same method. Most of those were relaxed by a learned potential and then loosely by DFT, which in a few left the potential's cell as it was.", "The energies of the metals with a U, and of O₂, F₂ and Cl₂, each have a shift that is fitted to measured formation enthalpies.", "The formation energy leaves out zero-point energy, which matters with so much hydrogen.", "A label such as O1 counts that element's sites, in the structure's order.", "Our list of phases has no other structure of this formula, so none was compared.", "In our tests on oxides, the gap in r²SCAN with a U missed measured ones by 0.5 eV on average, and was about as often too wide as too narrow.", "r²SCAN+U+rVV10 can choose the wrong magnetic order, or give one to a crystal that really has none."], "caution": "Some of these results are doubtful; see the notes after them.", "values": {"formation_energy_eV_per_atom": -1.504, "energy_above_hull_meV_per_atom": 0, "band_gap_eV": 2.31, "gap_is_direct": false, "least_direct_gap_eV": 2.35, "density_g_per_cm3": 3.94, "volume_Å3_per_atom": 8.34, "magnetic_order": "ferromagnetic", "kind_of_order_is_decided_in_this_method": false, "net_moment_μB_per_formula_unit": 9.0, "dimensions_of_bonding": 2, "is_polar": false, "nearest_neighbours_Å": {"O–H": 0.98, "Mn–O": 1.86, "Zn–O": 2.06}, "neighbours": {"Zn": "6 O (3 at 2.06 and 3 at 2.13 Å) [ZnO₆ octahedron, angles 86 to 97°]", "Mn": "6 O at 1.86 to 1.96 Å [MnO₆ octahedron, angles 82 to 98°]", "O1 and O2": "3 Mn at 1.89 to 1.96 Å", "O3": "2 Mn at 1.86 and 1.87 Å and 1 Zn at 2.06 Å", "O4": "2 H at 0.98 Å (104° apart) and 1 Zn at 2.13 Å", "H1 and H2": "1 O at 0.98 Å, facing 1 O at 1.93 to 1.96 Å (O–H···O 138 to 158°)"}, "shortest_distances_of_other_pairs_Å": {"Mn–Mn": 2.81, "Zn–Mn": 3.48}, "lowest_mixture_of_other_formulas": [{"formula": "H2O", "space_group": "R-3", "share_of_atoms": 0.45, "formation_energy_eV_per_atom": -1.085, "structure_is_from": "the Materials Project"}, {"formula": "Zn2Mn3O8", "space_group": "Pmn2_1", "share_of_atoms": 0.325, "formation_energy_eV_per_atom": -1.841, "structure_is_by_analogy": true}, {"formula": "MnO2", "space_group": "P4_2/mnm", "share_of_atoms": 0.225, "formation_energy_eV_per_atom": -1.849, "structure_is_from": "the Materials Project"}], "energy_above_that_mixture_meV_per_atom": -2}, "measured": ["Measured at an unlisted temperature: a = 7.533 Å and c = 20.794 Å (Post and Appleman, American Mineralogist 73, 1401, 1988; COD 9001181). The relaxed volume is 2.0% smaller. In the measured cell, the relaxed fractional coordinates put every atom but H within 0.04 Å of its measured place, and every H within 0.26 Å. A measured place of H is often rough, above all where it was found with X-rays, which hardly see H and put it too near the atom that it is bonded to.", "Measured: density 4 g/cm³ (chalcophanite).", "Measured: volume 8.52 Å³/atom (diffraction)."], "structure": {"cell": {"a": 7.527, "c": 20.405}, "sites": [["Zn", "6c", 0, 0, 0.1015], ["Mn", "18f", 0.0514, 0.2435, 0.666], ["O", "6c", 0, 0, 0.2871], ["O", "18f", 0.0445, 0.2389, 0.3812], ["O", "18f", 0.0544, 0.2595, 0.9488], ["O", "18f", 0.0647, 0.2493, 0.1649], ["H", "18f", 0.0221, 0.7121, 0.5215], ["H", "18f", 0.0032, 0.7739, 0.7925]], "relaxed_in": "r²SCAN+U+rVV10 (U = 1.7 eV on Mn)", "before_relaxation": {"source": "a measured one from the Crystallography Open Database", "space_group": "R-3", "cell": {"a": 7.533, "c": 20.794}, "sites": [["Zn", "6c", 0, 0, 0.1], ["Mn", "18f", 0.052, 0.2444, 0.6661], ["O", "6c", 0, 0, 0.2875], ["O", "18f", 0.0437, 0.2382, 0.3805], ["O", "18f", 0.0542, 0.2608, 0.9495], ["O", "18f", 0.0689, 0.2479, 0.1643], ["H", "18f", 0.0233, 0.7267, 0.5227], ["H", "18f", 0.025, 0.796, 0.802]]}}, "notes_on_the_results": {"notes": ["DFT reaches this structure both by itself and after a learned potential has taken the relaxation's first steps. No distortion of lower symmetry was looked for, except any that an order of spins or orbitals brings, so the crystal may be unstable against one.", "Through its 6 O, Zn shares corners with 6 Mn. Through its 6 O, Mn shares edges with 5 Mn, and corners with 2 Zn.", "The strongest bonds, judged by their lengths, form layers, and the shortest contact between those is O–H at 1.93 Å. Between atoms other than H it is O–O at 2.76 Å.", "The formation energy is relative to hcp Zn, Mn's fitted energy, O₂'s fitted energy and H₂ molecules.", "The relaxed crystal is itself among the listed phases, and the Materials Project or the COD lists a sample in its space group.", "The magnetic order is undecided, since the lowest states are too close to rank with confidence.", "The gap depends on the order: in r²SCAN+U+rVV10 and on the same k-points, another state, with opposed spins and no net moment, has a gap that is 0.07 eV wider.", "Occupations of the d shells' natural orbitals, out of 1 for each spin, with U = 1.7 eV on Mn: Mn, majority 0.99 × 3, 0.50, 0.49 and minority 0.33, 0.32, 0.14, 0.11 × 2.", "The band gap is indirect, from the zone-boundary point k = (0, 0.5, 1) to a point near k = (0.45, −0.28, 0.26). At their nearest, the two edges' k-points lie 0.30 Å⁻¹ apart. Both edges of the gap belong to the majority spin. The least direct gap within one spin lies at a point near k = (0.49, −0.37, 0.87). Here k is in the reciprocal axes of the conventional cell."]}, "run_times": {"relaxation_and_ground_state": ["The learned potential PET-OMat, first guess at the structure, which DFT may not use (40 atoms): 15 s on 4 vCPUs (AMD EPYC).", "r²SCAN+U+rVV10 single point, 18 runs (spin-polarised): from 7 s (40 atoms, 32 k-points, light settings) to 67 s (160 atoms, 16 k-points, light settings) on 16 vCPUs (AMD EPYC), summing to 5.2 min.", "r²SCAN+U+rVV10 single point (40 atoms, 3×3×3 k-mesh, light settings): 17 s on 4 vCPUs (AMD EPYC).", "r²SCAN+U+rVV10 relaxation, 5 runs (spin-polarised): from 15 s (40 atoms, 25 k-points, 6 steps) to 44 s (80 atoms, 64 k-points, 2 steps) on 16 vCPUs (AMD EPYC), summing to 2.2 min.", "r²SCAN+U+rVV10 single point with band energies, 3 runs (40 atoms, 128 k-points, spin-polarised): from 31 s (bands at 52 k-points) to 40 s (bands at 45 k-points) on 16 vCPUs (AMD EPYC), summing to 1.8 min.", "Together these used 2.5 vCPU-hours."]}}